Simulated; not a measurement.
{"series": "A surface atom desorbs with its end groups (the surface: Si₀.₅Ge₀.₅(100)-(2×1), with one X on each dimer atom; the site: atom 52, (*Ge)₂GeX₂; the atom's end groups: X₂; the atom's bonds to the solid: 2; the earlier steps: 1 × X₂; what leaves with it: X₂)", "what_changes": "the halogen X", "about": "These values are gathered from the members' own records, and the series may have further members that aren't given here. A pair of members is compared in the methods that have both. The methods disagree on it if two put it in opposite orders, each by more than any stated margin, and it's otherwise too close to tell if one is within that margin. Signs are counted likewise. A percentage is null where the mean size is within the margin. Agreement between methods doesn't show that they're right.", "quantities": [{"quantity": "the barrier from the lowest earlier minimum on the surface to the saddle, in eV", "methods_and_checks": [{"for": ["F"], "about": "Plane-wave PAW DFT on slabs in the DFT code, with no zero-point terms. A learned potential proposed the structures, r²SCAN+rVV10 converged them, and any other method is a single point on those. Against seven measured activation energies of eliminations from silanes, halodisilanes and germanes in the gas, r²SCAN+rVV10 with zero-point terms was off by 0.18 eV on average (8%), and missed our mark on the changes between like reactions (0.28 eV off, or about 100% of their mean size). On those molecules ωB97M-V (7%) and CCSD(T) (5%) met our marks. Taking SiF₂, SiCl₂, GeCl₂ or GeBr₂ out of a whole dimer on a perfect (100) terrace needed about twice the energy that their measured desorption temperatures imply (2.1 eV or 93% more, for an assumed prefactor of 10¹⁴ per second), which missed our mark, so a real face probably loses them by another route. RPBE has no dispersion term, so can put a state that dispersion binds, as it does a large adsorbed molecule, far too high. The methods' agreement is therefore also counted without it."}, {"for": ["Cl"], "about": "Plane-wave PAW DFT on slabs in the DFT code, with no zero-point terms. A learned potential proposed the structures, r²SCAN+rVV10 converged them, and any other method is a single point on those. Against seven measured activation energies of eliminations from silanes, halodisilanes and germanes in the gas, r²SCAN+rVV10 with zero-point terms was off by 0.18 eV on average (8%), and missed our mark on the changes between like reactions (0.28 eV off, or about 100% of their mean size). On those molecules ωB97M-V (7%) and CCSD(T) (5%) met our marks. Taking SiF₂, SiCl₂, GeCl₂ or GeBr₂ out of a whole dimer on a perfect (100) terrace needed about twice the energy that their measured desorption temperatures imply (2.1 eV or 93% more, for an assumed prefactor of 10¹⁴ per second), which missed our mark, so a real face probably loses them by another route. RPBE has no dispersion term, so can put a state that dispersion binds, as it does a large adsorbed molecule, far too high. The methods' agreement is therefore also counted without it. A value “on a cluster” is a hybrid's on the slab, corrected to the named method on a cluster that is cut from it, and so isn't independent of that hybrid's."}], "members": [{"member": "F", "note": "Its own record lists a doubt.", "r²SCAN+rVV10": 1.55, "HSE06-D3(BJ)": 1.59, "rev-vdW-DF2": 1.16, "RPBE": 1.19}, {"member": "Cl", "note": "Its own record lists a doubt. Its layer is crowded, and the value includes that strain or its relief.", "r²SCAN+rVV10": 0.86, "HSE06-D3(BJ)": 0.93, "rev-vdW-DF2": 0.52, "RPBE": 0.51, "ωB97M-V on a cluster": 1.05}], "agreement": {"margin": 0.03, "all methods but RPBE and ωB97M-V on a cluster": {"on_each_member's_sign": {"agree": 2, "disagree": 0}, "on_each_pair's_order": {"agree": 1, "disagree": 0}}, "all methods": {"on_each_member's_sign": {"agree": 2, "disagree": 0}, "on_each_pair's_order": {"agree": 1, "disagree": 0}}, "HSE06-D3(BJ) against r²SCAN+rVV10": {"on_each_member's_sign": {"agree": 2, "disagree": 0}, "on_each_pair's_order": {"agree": 1, "disagree": 0}, "mean_difference": 0.055, "mean_absolute_difference_as_percent_of_the_mean_size": 4.6, "mean_absolute_difference_in_changes_between_members_as_percent_of_their_mean_size": 4.3}, "rev-vdW-DF2 against r²SCAN+rVV10": {"on_each_member's_sign": {"agree": 2, "disagree": 0}, "on_each_pair's_order": {"agree": 1, "disagree": 0}, "mean_difference": -0.365, "mean_absolute_difference_as_percent_of_the_mean_size": 30.3, "mean_absolute_difference_in_changes_between_members_as_percent_of_their_mean_size": 7.2}, "RPBE against r²SCAN+rVV10": {"on_each_member's_sign": {"agree": 2, "disagree": 0}, "on_each_pair's_order": {"agree": 1, "disagree": 0}, "mean_difference": -0.355, "mean_absolute_difference_as_percent_of_the_mean_size": 29.5, "mean_absolute_difference_in_changes_between_members_as_percent_of_their_mean_size": 1.4}}}, {"quantity": "the largest rise on the whole way from the reactants to the products, any desorption included, in eV", "methods_and_checks": [{"for": ["F"], "about": "Plane-wave PAW DFT on slabs in the DFT code, with no zero-point terms. A learned potential proposed the structures, r²SCAN+rVV10 converged them, and any other method is a single point on those. Against seven measured activation energies of eliminations from silanes, halodisilanes and germanes in the gas, r²SCAN+rVV10 with zero-point terms was off by 0.18 eV on average (8%), and missed our mark on the changes between like reactions (0.28 eV off, or about 100% of their mean size). On those molecules ωB97M-V (7%) and CCSD(T) (5%) met our marks. Taking SiF₂, SiCl₂, GeCl₂ or GeBr₂ out of a whole dimer on a perfect (100) terrace needed about twice the energy that their measured desorption temperatures imply (2.1 eV or 93% more, for an assumed prefactor of 10¹⁴ per second), which missed our mark, so a real face probably loses them by another route. RPBE has no dispersion term, so can put a state that dispersion binds, as it does a large adsorbed molecule, far too high. The methods' agreement is therefore also counted without it."}, {"for": ["Cl"], "about": "Plane-wave PAW DFT on slabs in the DFT code, with no zero-point terms. A learned potential proposed the structures, r²SCAN+rVV10 converged them, and any other method is a single point on those. Against seven measured activation energies of eliminations from silanes, halodisilanes and germanes in the gas, r²SCAN+rVV10 with zero-point terms was off by 0.18 eV on average (8%), and missed our mark on the changes between like reactions (0.28 eV off, or about 100% of their mean size). On those molecules ωB97M-V (7%) and CCSD(T) (5%) met our marks. Taking SiF₂, SiCl₂, GeCl₂ or GeBr₂ out of a whole dimer on a perfect (100) terrace needed about twice the energy that their measured desorption temperatures imply (2.1 eV or 93% more, for an assumed prefactor of 10¹⁴ per second), which missed our mark, so a real face probably loses them by another route. RPBE has no dispersion term, so can put a state that dispersion binds, as it does a large adsorbed molecule, far too high. The methods' agreement is therefore also counted without it. A value “on a cluster” is a hybrid's on the slab, corrected to the named method on a cluster that is cut from it, and so isn't independent of that hybrid's."}], "members": [{"member": "F", "note": "Its own record lists a doubt.", "r²SCAN+rVV10": 2.25, "HSE06-D3(BJ)": 2.26, "rev-vdW-DF2": 1.45, "RPBE": 1.19}, {"member": "Cl", "note": "Its own record lists a doubt. Its layer is crowded, and the value includes that strain or its relief.", "r²SCAN+rVV10": 0.89, "HSE06-D3(BJ)": 1.1, "rev-vdW-DF2": 0.52, "RPBE": 0.51, "ωB97M-V on a cluster": 1.05}], "agreement": {"margin": 0.03, "all methods but RPBE and ωB97M-V on a cluster": {"on_each_member's_sign": {"agree": 2, "disagree": 0}, "on_each_pair's_order": {"agree": 1, "disagree": 0}}, "all methods": {"on_each_member's_sign": {"agree": 2, "disagree": 0}, "on_each_pair's_order": {"agree": 1, "disagree": 0}}, "HSE06-D3(BJ) against r²SCAN+rVV10": {"on_each_member's_sign": {"agree": 2, "disagree": 0}, "on_each_pair's_order": {"agree": 1, "disagree": 0}, "mean_difference": 0.11, "mean_absolute_difference_as_percent_of_the_mean_size": 7.0, "mean_absolute_difference_in_changes_between_members_as_percent_of_their_mean_size": 14.7}, "rev-vdW-DF2 against r²SCAN+rVV10": {"on_each_member's_sign": {"agree": 2, "disagree": 0}, "on_each_pair's_order": {"agree": 1, "disagree": 0}, "mean_difference": -0.585, "mean_absolute_difference_as_percent_of_the_mean_size": 37.3, "mean_absolute_difference_in_changes_between_members_as_percent_of_their_mean_size": 31.6}, "RPBE against r²SCAN+rVV10": {"on_each_member's_sign": {"agree": 2, "disagree": 0}, "on_each_pair's_order": {"agree": 1, "disagree": 0}, "mean_difference": -0.72, "mean_absolute_difference_as_percent_of_the_mean_size": 45.9, "mean_absolute_difference_in_changes_between_members_as_percent_of_their_mean_size": 50.0}}}, {"quantity": "the reaction energy, in eV", "methods_and_checks": [{"for": ["F"], "about": "Plane-wave PAW DFT on slabs in the DFT code, with no zero-point terms. A learned potential proposed the structures, r²SCAN+rVV10 converged them, and any other method is a single point on those. Against seven measured activation energies of eliminations from silanes, halodisilanes and germanes in the gas, r²SCAN+rVV10 with zero-point terms was off by 0.18 eV on average (8%), and missed our mark on the changes between like reactions (0.28 eV off, or about 100% of their mean size). On those molecules ωB97M-V (7%) and CCSD(T) (5%) met our marks. Taking SiF₂, SiCl₂, GeCl₂ or GeBr₂ out of a whole dimer on a perfect (100) terrace needed about twice the energy that their measured desorption temperatures imply (2.1 eV or 93% more, for an assumed prefactor of 10¹⁴ per second), which missed our mark, so a real face probably loses them by another route. RPBE has no dispersion term, so can put a state that dispersion binds, as it does a large adsorbed molecule, far too high. The methods' agreement is therefore also counted without it."}, {"for": ["Cl"], "about": "Plane-wave PAW DFT on slabs in the DFT code, with no zero-point terms. A learned potential proposed the structures, r²SCAN+rVV10 converged them, and any other method is a single point on those. Against seven measured activation energies of eliminations from silanes, halodisilanes and germanes in the gas, r²SCAN+rVV10 with zero-point terms was off by 0.18 eV on average (8%), and missed our mark on the changes between like reactions (0.28 eV off, or about 100% of their mean size). On those molecules ωB97M-V (7%) and CCSD(T) (5%) met our marks. Taking SiF₂, SiCl₂, GeCl₂ or GeBr₂ out of a whole dimer on a perfect (100) terrace needed about twice the energy that their measured desorption temperatures imply (2.1 eV or 93% more, for an assumed prefactor of 10¹⁴ per second), which missed our mark, so a real face probably loses them by another route. RPBE has no dispersion term, so can put a state that dispersion binds, as it does a large adsorbed molecule, far too high. The methods' agreement is therefore also counted without it. A value “on a cluster” is a hybrid's on the slab, corrected to the named method on a cluster that is cut from it, and so isn't independent of that hybrid's."}], "members": [{"member": "F", "note": "Its own record lists a doubt.", "r²SCAN+rVV10": 2.25, "HSE06-D3(BJ)": 2.26, "rev-vdW-DF2": 1.45, "RPBE": 0.67}, {"member": "Cl", "note": "Its own record lists a doubt. Its layer is crowded, and the value includes that strain or its relief. ", "r²SCAN+rVV10": 0.89, "HSE06-D3(BJ)": 1.1, "rev-vdW-DF2": 0.38, "RPBE": -1.09, "ωB97M-V on a cluster": 1.02}], "agreement": {"margin": 0.03, "all methods but RPBE and ωB97M-V on a cluster": {"on_each_member's_sign": {"agree": 2, "disagree": 0}, "on_each_pair's_order": {"agree": 1, "disagree": 0}}, "all methods": {"on_each_member's_sign": {"agree": 1, "disagree": 1}, "on_each_pair's_order": {"agree": 1, "disagree": 0}}, "HSE06-D3(BJ) against r²SCAN+rVV10": {"on_each_member's_sign": {"agree": 2, "disagree": 0}, "on_each_pair's_order": {"agree": 1, "disagree": 0}, "mean_difference": 0.11, "mean_absolute_difference_as_percent_of_the_mean_size": 7.0, "mean_absolute_difference_in_changes_between_members_as_percent_of_their_mean_size": 14.7}, "rev-vdW-DF2 against r²SCAN+rVV10": {"on_each_member's_sign": {"agree": 2, "disagree": 0}, "on_each_pair's_order": {"agree": 1, "disagree": 0}, "mean_difference": -0.655, "mean_absolute_difference_as_percent_of_the_mean_size": 41.7, "mean_absolute_difference_in_changes_between_members_as_percent_of_their_mean_size": 21.3}, "RPBE against r²SCAN+rVV10": {"on_each_member's_sign": {"agree": 1, "disagree": 1}, "on_each_pair's_order": {"agree": 1, "disagree": 0}, "mean_difference": -1.78, "mean_absolute_difference_as_percent_of_the_mean_size": 113.4, "mean_absolute_difference_in_changes_between_members_as_percent_of_their_mean_size": 29.4}}}]}